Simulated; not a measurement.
{"formula": "Sc3Ni4Al2", "space_group": "C2/m", "property": "optical response and colour of a metal", "method": {"name": "r²SCAN", "program": "dft", "known_error": "In our tests on 21 metals, its reflectance near 633 nm missed the measured one by 4 percentage points in the median, but by 19 to 28 in copper, TiN and AuAl₂, and in an earlier test by 38 in VN."}, "notes": ["The spectrum is that of independent particles, without local fields or spin–orbit coupling. The free electrons' damping isn't calculated, but taken as 0.1 eV. The transitions between bands are smeared by 0.1 eV, and their lifetimes, which would smooth peaks and dips, are left out.", "A reflectance is a flat surface's at normal incidence, and the colour is that of its mirror reflection in daylight. They and ε are means over polarisations. The film is free-standing and has that mean ε, and the sunlight is AM1.5G. The sphere is far smaller than the wavelength, and a value for a range is a mean over photon energy.", "The lowest plasmon is taken as the first energy at which ε₁ rises through zero with an ε₂ under 2, or under 5 if that zero is sharp. The strongest peak of energy loss can lie far higher. Over 8 eV ε₁ often grazes zero, so the plasmon can be many eV wide, and another zero could have counted. Its energy hasn't been tested against measurement."], "values": {"unscreened_plasma_energy_of_free_electrons_eV": 3.74, "least_unscreened_plasma_energy_over_polarisations_eV": 2.69, "polarisation_of_plasmon_and_onset": "in the direction in which the crystal conducts best", "lowest_plasmon_eV": 14.24, "interband_onset_eV": null, "reflectance_percent": {"450 nm": 47, "550 nm": 53, "633 nm": 54, "650 nm": 54}, "permittivity_at_633_nm": {"ε1": -1.2, "ε2": 18}, "interband_ε2": {"0.5 eV": 82, "0.75 eV": 38, "1 eV": 27, "1.25 eV": 21, "1.5 eV": 19, "2 eV": 18, "3 eV": 12, "5 eV": 6.7}, "plasmonic_quality_−ε1/ε2_at_633_nm": 0.07, "colour_CIELAB": {"L*": 78, "a*": -1, "b*": 5, "C*": 6}, "sunlight_absorbed_by_an_opaque_piece_percent": 41, "daylight_through_a_10_nm_film_percent": 27, "width_of_hyperbolic_range_eV": 0.0, "absorption_of_a_small_sphere_in_water_um2_per_um3": {"400 to 700 nm": 18, "700 to 1350 nm": 6.1}, "mean_interband_ε2_from_800_to_2500_nm": 33}, "structure": {"cell": {"a": 8.755, "b": 4.043, "c": 7.916, "beta": 94.46}, "sites": [["Sc", "2a", 0, 0, 0], ["Sc", "4i", 0.3681, 0, 0.6086], ["Ni", "4i", 0.0783, 0, 0.6339], ["Ni", "4i", 0.2793, 0, 0.9089], ["Al", "4i", 0.3272, 0, 0.2121]], "relaxed_in": "r²SCAN", "starting_structure": "a calculated one from the Alexandria database"}, "ground_state": {"method": "r²SCAN", "program": "dft", "energy_above_hull_meV_per_atom": 60, "magnetic_order": "none"}, "notes_on_the_results": {"notes": ["The free electrons' plasma energy is 3.74 eV (4.9 along b, 3.3 at 6° from c and 2.7 nearly perpendicular to the bc plane). The plasmon is given for light polarised in the direction in which the crystal conducts best. That polarisation's ε₁ first rises through zero at 2.73 eV, but with an ε₂ of 9.9 that is too damped to count as a plasmon. The lowest zero that is sharp, or has little loss, is the plasmon at 14.24 eV.", "For light polarised in the direction in which the crystal conducts best, the ε₂ of the transitions between bands is already over 1 at 0.3 eV, the lowest energy that is looked at, so no onset is given. A clear window, in which it stays under 1 just above the plasmon, is looked for only where the plasmon lies under 5 eV.", "At 633 nm, by axis, ε is −3.6 + 12i along b, −2.5 + 19i nearly perpendicular to the ab plane and 2.5 + 23i at 9° from a. Depending on the polarisation, the reflectance runs from 52 to 55%, a contrast of 3 points.", "The absorption of a small sphere of it in water has no strong, clear peak between 0.5 and 5 eV, but rises to 78 μm² per μm³ by 5 eV. The sphere's plasmon needs ε₁ near −3.5 and a small ε₂.", "From 0.78 eV to 2.13 eV, ε₁ is negative for one polarisation and positive for another, and that is the widest of several such stretches. But to count as hyperbolic it has to be larger in size than ε₂ in both, and no such range is 0.05 eV wide. Within that stretch it comes nearest at 0.92 eV, where ε is −45 + 22i along b and 6.5 + 34i perpendicular to the bc plane."]}, "run_times": {"this_property": ["r²SCAN single point with independent-particle optics (9 atoms, 450 k-points, 225-point k-mesh for the optics, 135 bands, k·p interpolation between the k-points): 2.1 min on 4 vCPUs (AMD EPYC)."]}}